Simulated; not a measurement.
{"series": "Single impacts of O at 25 eV on monoclinic HfO₂(-111), along the normal, aimed at point 1 of an evenly scattered sequence", "what_changes": "the surface's ending or coverage, and with it the atoms at the aim", "about": "These values are gathered from the members' own records, and the series may have further members that aren't given here. A pair of members is compared in the methods that have both. The methods disagree on it if two put it in opposite orders, each by more than any stated margin, and it's otherwise too close to tell if one is within that margin. Signs are counted likewise. A percentage is null where the mean size is within the margin. Agreement between methods doesn't show that they're right.", "quantities": [{"quantity": "the share of its energy that the projectile takes away, in %", "methods_and_checks": ["Each value is from one trajectory of a neutral atom into a slab at rest, by Born–Oppenheimer dynamics in VASP in the functional that is named. It hasn't been checked against measurements. The periodic cells are small, which can change what leaves and the damage. Such cells were tested against much larger ones with Ar, on a learned potential. Where either cell lost an atom off its top, both lost as many in about 70%. The counts of broken bonds differed by 28% of their mean. Bonds are judged by distance."], "members": [{"member": "bare monoclinic HfO₂(-111)", "note": "In r²SCAN: The O stays, and once relaxed lies 1.4 Å beneath the host's top, bonded to 3 Hf (2.05 to 2.14 Å). Nothing leaves within 258 fs. Once relaxed, atoms of the slab that have moved by over 1 Å: 1 O (it began 1.2 Å beneath the host's top). The furthest move is 2.73 Å. Bonds between its remaining atoms that are broken: 2 Hf–O. New ones: 1 Hf–O (2.20 Å).", "r²SCAN": 0.0}, {"member": "fluorinated monoclinic HfO₂(-111), with 18.3 F per nm²", "note": "In r²SCAN: The O stays, and once relaxed lies 1.6 Å beneath the host's top, bonded to 3 Hf (2.17 to 2.23 Å). Knocked clear, but too slow to get away: F. Once relaxed, atoms of the slab that have moved by over 1 Å: 1 O (it began 1.7 Å beneath the host's top). The furthest move is 2.52 Å. Bonds between its remaining atoms that are broken: 2 Hf–O. New ones: 2 Hf–O (2.11 to 2.35 Å). Its own record lists a doubt.", "r²SCAN": 0.0}]}, {"quantity": "the projectile's greatest depth beneath the top layer of Hf atoms, in Å", "methods_and_checks": ["Each value is from one trajectory of a neutral atom into a slab at rest, by Born–Oppenheimer dynamics in VASP in the functional that is named. It hasn't been checked against measurements. That layer's height is the one above which the slab at rest has about one such atom per 30 Å²."], "members": [{"member": "bare monoclinic HfO₂(-111)", "note": "Its highest Hf, which is bonded to 6 O, lies 0.3 Å above that layer, and its highest atom of any kind 1.2 Å.", "r²SCAN": 1.89}, {"member": "fluorinated monoclinic HfO₂(-111), with 18.3 F per nm²", "note": "Its highest Hf, which is bonded to 3 O and 5 F, lies 0.3 Å above that layer, and its highest atom of any kind 2.1 Å. Its own record lists a doubt.", "r²SCAN": 2.01}]}, {"quantity": "the greatest kinetic energy of any of the slab's atoms, in eV", "methods_and_checks": ["Each value is from one trajectory of a neutral atom into a slab at rest, by Born–Oppenheimer dynamics in VASP in the functional that is named. It hasn't been checked against measurements."], "members": [{"member": "bare monoclinic HfO₂(-111)", "r²SCAN": 7.71}, {"member": "fluorinated monoclinic HfO₂(-111), with 18.3 F per nm²", "note": "Its own record lists a doubt.", "r²SCAN": 12.63}]}, {"quantity": "the potential energy at the step with the greatest force on the projectile, in eV", "methods_and_checks": ["Single points in VASP on structures from one r²SCAN trajectory for each member, counted from the slab at rest and the projectile far away. All the methods share those structures, and what an impact leaves is partly chance, so their agreement doesn't make a jump between members a trend. No such energy has been checked against a measurement."], "members": [{"member": "bare monoclinic HfO₂(-111)", "r²SCAN": 7.55, "r²SCAN+rVV10": 7.43, "PBEsol": 6.51, "RPBE": 8.2}, {"member": "fluorinated monoclinic HfO₂(-111), with 18.3 F per nm²", "note": "Its own record lists a doubt.", "r²SCAN": 9.34, "r²SCAN+rVV10": 9.16, "PBEsol": 8.12, "RPBE": 10.0}], "agreement": {"margin": 0.2, "all methods": {"on_each_member's_sign": {"agree": 2, "disagree": 0}, "on_each_pair's_order": {"agree": 1, "disagree": 0}}, "r²SCAN+rVV10 against r²SCAN": {"on_each_member's_sign": {"agree": 2, "disagree": 0}, "on_each_pair's_order": {"agree": 1, "disagree": 0}, "mean_difference": -0.15, "mean_absolute_difference_as_percent_of_the_mean_size": 1.8, "mean_absolute_difference_in_changes_between_members_as_percent_of_their_mean_size": 3.4}, "PBEsol against r²SCAN": {"on_each_member's_sign": {"agree": 2, "disagree": 0}, "on_each_pair's_order": {"agree": 1, "disagree": 0}, "mean_difference": -1.13, "mean_absolute_difference_as_percent_of_the_mean_size": 13.4, "mean_absolute_difference_in_changes_between_members_as_percent_of_their_mean_size": 10.1}, "RPBE against r²SCAN": {"on_each_member's_sign": {"agree": 2, "disagree": 0}, "on_each_pair's_order": {"agree": 1, "disagree": 0}, "mean_difference": 0.655, "mean_absolute_difference_as_percent_of_the_mean_size": 7.8, "mean_absolute_difference_in_changes_between_members_as_percent_of_their_mean_size": 0.6}}}]}